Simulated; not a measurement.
{"formula": "TaCoP", "space_group": "Pnma", "property": "surface energy and work function", "of": {"face": "(1 0 0)", "terminations": ["half a plane of Ta, with Ta at 0.27 Å beneath it as cut", "half a plane of Ta, with Co at 0.74 Å beneath it as cut"]}, "method": {"name": "r²SCAN on a slab", "program": "dft"}, "notes": ["The cut leaves half of one plane on each side, and a face that ends in a whole plane can have very different values.", "The cut breaks 24.2 Ta–Co (2.74 to 2.83 Å), 18.2 Ta–P (2.56 to 2.59 Å), 12.1 Ta–Ta (2.99 to 3.23 Å), 8.1 Co–Co (2.66 Å) and 8.1 Co–P (2.25 Å) bonds per nm², for the two new faces together.", "The slab's two sides differ, so its energy and stress are their means, and any pair of numbers is in the order of the terminations.", "The slab is bare and stoichiometric. A learned potential (PET-OMat) chose its cut and starting positions, from which r²SCAN relaxed it, with its middle held.", "The values leave out spin–orbit coupling.", "The remaining notes are on the crystal's structure and ground state.", "r²SCAN can give a metal moments that are too large, or that the real one lacks, and can choose the wrong order."], "caution": "Some of these results are doubtful; see the notes after them.", "values": {"mean_surface_energy_J_per_m2": null, "work_function_eV": null}, "structure": {"cell": {"a": 6.073, "b": 3.566, "c": 6.94}, "sites": [["Ta", "4c", 0.0223, 0.25, 0.1717], ["Co", "4c", 0.1439, 0.25, 0.5656], ["P", "4c", 0.2795, 0.25, 0.8796]], "relaxed_in": "r²SCAN", "starting_structure": "a calculated one from the Materials Project", "slab": {"atoms": 48, "thickness_A": 12.1, "surface_cell": {"a": 3.57, "b": 13.88, "gamma": 90.0}}}, "ground_state": {"method": "r²SCAN", "program": "dft", "energy_above_hull_meV_per_atom": 0, "magnetic_order": "ferromagnetic"}, "notes_on_the_results": {"notes": ["The slab, or the cell that it's set against, may not have kept the crystal's state of spins and orbitals. So its figures are unreliable, and none is given as a value."], "on_the_method": {"known_error": "None applies, since it gives no value."}}, "run_times": {"this_property": ["The learned potential PET-OMat, first guess at the structure, which DFT may not use (12 atoms): 9 s on 4 vCPUs (Intel Xeon).", "The learned potential PET-OMat, screening and relaxations of candidate slabs, 3 runs (at most 96 atoms): from 41 s (1 face) to 2.8 min (13 faces) on 16 vCPUs (AMD EPYC), summing to 4.2 min.", "r²SCAN relaxation in a fixed cell, 5 runs (spin-polarised, cell with vacuum): from 70 s (24 atoms, 66 k-points, 6 steps) to 11 min (48 atoms, 33 k-points, 10 steps) on 16 vCPUs (AMD EPYC), summing to 21 min.", "r²SCAN single point, 9 runs (spin-polarised): from 37 s (12 atoms, 1,440 k-points) to 8.7 min (48 atoms, 64 k-points, cell with vacuum) on 16 vCPUs (AMD EPYC), summing to 21 min.", "Together these used 12 vCPU-hours.", "These runs were for 5 cuts of its faces together."]}}